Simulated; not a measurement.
{"formula": "Y2O3", "space_group": "Ia-3", "property": "electronic permittivity and Born charges", "method": {"name": "HSE06 perturbation theory, with the ions held, on the structure from r²SCAN", "program": "our DFT code", "known_error": "In our tests of HSE06 on 19 crystals without moments, the electronic permittivity was typically 2% from the measured one, and at worst 35% too low."}, "notes": ["The indices and the reflectance, at normal incidence, hold well below the gap and above the vibrations, and the polarisability is by Clausius and Mossotti's relation.", "Tensors have x along a and y in the plane of a and b, and a Born tensor is that of the atom at its site's listed position, with a row for each direction of the field. An element's sites are numbered in the structure's order.", "The structure's stability wasn't tested in HSE06.", "The remaining notes are on the crystal's structure and ground state.", "The gap in r²SCAN is typically 20 to 30% too narrow, by our tests."], "caution": "The crystal's structure or ground state is in some doubt; see the notes after the results.", "values": {"electronic_permittivity": 3.54, "refractive_index": 1.88, "principal_refractive_indices": [1.882, 1.882, 1.882], "birefringence": 0.0, "reflectance_below_the_gap": 0.094, "electronic_polarisability_Å3_per_formula_unit": 8.17, "electronic_permittivity_tensor": [[3.54, 0, 0], [0, 3.54, 0], [0, 0, 3.54]], "born_charges_e": [{"site": "Y1", "mean": 3.72, "tensor": [[3.72, -0.45, -0.4], [-0.4, 3.72, -0.45], [-0.45, -0.4, 3.72]]}, {"site": "Y2", "mean": 3.59, "tensor": [[3.46, 0, 0], [0, 3.5, 0.33], [0, 0.37, 3.81]]}, {"site": "O", "mean": -2.42, "tensor": [[-2.32, 0.02, 0.22], [0.05, -2.27, -0.25], [0.18, -0.17, -2.65]]}]}, "measured": ["The measured refractive index is about 1.89, for light of 1,060 nm, at room temperature, on a polycrystal (quoted by Kaminskii et al., Laser Physics Letters, 2008).", "An index that is measured with visible or near-infrared light lies above its long-wavelength limit, and the more so the nearer the light is to the gap.", "Measured: electronic permittivity 3.64.", "Measured: electronic permittivity 3.72 (square of refractive index).", "Measured: refractive index 1.92 (mean index).", "Measured: refractive index 1.92 (average index).", "Measured: refractive index 1.87 (at 5000 nm)."], "structure": {"cell": {"a": 10.61}, "sites": [["Y", "8a", 0, 0, 0], ["Y", "24d", 0.2825, 0, 0.25], ["O", "48e", 0.0983, 0.1408, 0.6299]], "relaxed_in": "r²SCAN", "starting_structure": "a measured one from the Crystallography Open Database"}, "ground_state": {"method": "r²SCAN", "program": "our DFT code", "energy_above_hull_meV_per_atom": 0, "magnetic_order": "none"}, "notes_on_the_results": {"notes": ["The remaining notes are on the crystal's structure and ground state.", "Only estimates put some other structures of this formula higher, so one may still be lower. They rest partly on a stored DFT result in ABINIT's r²SCAN, shifted by a fit to the scale of our DFT code's r²SCAN, and partly on structures that a learned potential relaxed, and DFT didn't."]}, "run_times": {"this_property": ["Our DFT code, HSE06 single point (40 atoms, 2×2×2 k-mesh): 41 s on 16 vCPUs (AMD EPYC).", "Our DFT code, HSE06 DFPT permittivity and Born charges with their ground state (40 atoms, 2×2×2 k-mesh): 8.3 min on 16 vCPUs (Intel Xeon).", "Together these used 2.4 vCPU-hours."]}}